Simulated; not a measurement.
{"formula": "Ba3GaSb3", "space_group": "Pnma", "property": "orbital make-up of the electronic states", "method": {"name": "r²SCAN+rVV10, with Löwdin's projections of the states", "program": "our DFT code", "known_error": "In our tests on 61 crystals, our DFT code and VASP agreed within 0.05 eV on a centre and 1 point on a share nine times in ten, but another choice of orbitals often changes a share by 10 to 60% of itself, and typically moves a centre by 0.1 eV, or by 0.3 for an early metal's d and 0.7 for a metal's p."}, "notes": ["Our DFT code projects the states on free atoms' orbitals, made orthogonal by Löwdin's method, and our own script averages over energy, so counts and shares are approximate.", "A shell's centre is the mean energy of the middle 80% of its filled states, over all its element's atoms, and its marks are the means around their 10% and 90% points. Its count includes its share of the bonds, so a formally empty shell has one too.", "Energies are from the valence-band top, and states are counted down to −17 eV. A shell may have gaps between its marks, so its centre is a mean and needn't be a level. Weight in a distant band can pull a mark far out, and the centre too.", "The shares of the highest filled and the lowest empty state are means over any states that are degenerate with them. Those within 0.3 eV can differ, since a flatter band nearby can outweigh that state.", "The rest of the states lies in shells that aren't named, such as most elements' outer s, or in no orbital, as between the atoms. Most metals' empty p shells aren't projected on, so their neighbours' counts and shares take in part of that weight.", "The empty d shell of Ba is projected on for the shares, and not for the counts.", "The d shell of Ba is wide enough to take in part of the neighbours' states, so its weight in the filled states can be too high.", "These states are calculated without spin–orbit coupling, which would split Ba 5p and Sb 5p, and could mix or swap the make-up of the band edges.", "The remaining notes are on the crystal's structure and ground state.", "A crystal with this formula and space group has been made, but this one began from another, predicted structure, and needn't have the same arrangement of atoms.", "The ground state's band edges weren't searched for again with spin–orbit coupling, so its gap with that may be too wide. The ground state's two gaps alone don't show whether spin–orbit coupling has inverted the bands."], "caution": "The crystal's structure or ground state is in some doubt; see the notes after the results.", "values": {"filled_shells": {"Ba 5p": {"electrons_per_atom": 6.0, "centre_eV": -13.64, "lower_mark_eV": -13.9, "upper_mark_eV": -13.2}, "Ga 4s": {"electrons_per_atom": 1.2, "centre_eV": -6.53, "lower_mark_eV": -9.5, "upper_mark_eV": -4.9}, "Ga 4p": {"electrons_per_atom": 2.1, "centre_eV": null, "lower_mark_eV": null, "upper_mark_eV": -1.6}, "Sb 5s": {"electrons_per_atom": 1.7, "centre_eV": -8.52, "lower_mark_eV": -9.7, "upper_mark_eV": -6.1}, "Sb 5p": {"electrons_per_atom": 4.4, "centre_eV": -1.52, "lower_mark_eV": -3.7, "upper_mark_eV": -0.6}}, "shares_within_0.3_eV_of_the_valence_band_top_percent": {"Sb 5p": 83, "Ba 5d": 12, "Ga 4p": 1, "the rest": 4}, "shares_within_0.3_eV_of_the_conduction_band_bottom_percent": {"Sb 5p": 27, "Ga 4s": 22, "Ba 5d": 19, "Ga 4p": 17, "Sb 5s": 6, "the rest": 9}, "shares_of_the_highest_filled_state_percent": {"Sb 5p": 87, "Ba 5d": 10, "the rest": 3}, "shares_of_the_lowest_empty_state_percent": {"Sb 5p": 34, "Ga 4s": 25, "Ba 5d": 12, "Ga 4p": 11, "Sb 5s": 5, "the rest": 12}}, "structure": {"cell": {"a": 14.234, "b": 4.867, "c": 15.192}, "sites": [["Ba", "4c", 0.0731, 0.25, 0.1083], ["Ba", "4c", 0.2762, 0.25, 0.2828], ["Ba", "4c", 0.3635, 0.25, -0.0128], ["Ga", "4c", 0.0686, 0.25, 0.7048], ["Sb", "4c", 0.0295, 0.25, 0.341], ["Sb", "4c", 0.0998, 0.25, 0.8832], ["Sb", "4c", 0.2371, 0.25, 0.6173]], "relaxed_in": "r²SCAN+rVV10", "starting_structure": "a guess, made by putting other elements into a known structure and scaling its cell"}, "ground_state": {"method": "r²SCAN+rVV10", "program": "our DFT code", "energy_above_hull_meV_per_atom": 54, "magnetic_order": "none"}, "notes_on_the_results": {"notes": ["Part of Ga 4p lies far down, among the s bands, which pull its lower mark down to −9.3 eV, and can pull its centre too, which comes out at −3.75 eV, so neither is given as a value.", "The highest energy at which Ba 5p holds most of the states is −13.24 eV, and the next band begins 3.35 eV above that.", "The remaining notes are on the crystal's structure and ground state.", "The crystal lies 54 meV per atom above another structure of this formula, one from the Materials Project in space group Pnma too but with its atoms arranged differently.", "In r²SCAN+rVV10, a gap as narrow as this crystal's is often half the real one, or less."]}, "run_times": {"this_property": ["Our DFT code, r²SCAN+rVV10 single point with density of states, 2 runs (28 atoms, 63 k-points, 192-point k-mesh for the density of states): 1.9 to 4.3 min each on 16 vCPUs.", "Of these, the runs added for the analysis of the shells (methods run: r²SCAN+rVV10) used 69 vCPU-minutes.", "Of these, the runs added for the analysis of the band edges (methods run: r²SCAN+rVV10) used 31 vCPU-minutes.", "A calculation may also rest on runs that weren't added for it."]}}